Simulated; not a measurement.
{"formula": "KTl(HF2)2", "space_group": "I422", "property": "refractive index and optical absorption", "method": {"name": "r²SCAN with spin–orbit coupling, by independent particles, with the shift that would give HSE06's gap without the coupling, and without excitons, local fields or phonons", "program": "dft", "known_error": "In our tests it missed 15 measured gaps of compounds of Tl, Pb or Bi by 0.4 eV on average, mostly too low, and eight refractive indices were 4% too high."}, "notes": ["Each transition is smeared by 0.1 eV, which limits how well an onset is placed.", "In our tests on five halides of Tl or Pb, HSE06's gap with the coupling was 0.4 to 1.0 eV narrower than the measured one.", "The remaining notes are on the crystal's structure and ground state.", "Without spin–orbit coupling, the gap in r²SCAN of a halide of Tl or Pb is typically about 10% too narrow.", "With spin–orbit coupling a gap in r²SCAN is usually too narrow, so it needn't be nearer the real one than the gap without."], "values": {"refractive_index_at_long_wavelengths": 1.58, "electronic_permittivity": 2.51, "refractive_index_at_589_nm": 1.61, "refractive_index_at_589_nm_by_polarisation": {"across c": 1.61, "along c": 1.6}, "birefringence_at_long_wavelengths": 0.008, "birefringence_at_589_nm": 0.007, "abbe_number": 38, "onset_of_direct_absorption_at_1_per_μm_eV": 5.81, "onset_above_band_gap_eV": 0.36, "onset_of_direct_absorption_at_10_per_μm_eV": 5.99, "direct_absorption_at_589_nm_per_μm": 0, "efficiency_of_an_ideal_solar_cell_0.5_μm_thick_by_direct_absorption_percent": 0.0}, "structure": {"cell": {"a": 5.72, "c": 7.056}, "sites": [["K", "2a", 0, 0, 0], ["Tl", "2b", 0, 0, 0.5], ["H", "4d", 0, 0.5, 0.25], ["F", "8j", 0.3592, 0.8592, 0.25]], "relaxed_in": "r²SCAN", "starting_structure": "a calculated one from the Open Quantum Materials Database"}, "ground_state": {"method": "r²SCAN", "program": "dft", "energy_above_hull_meV_per_atom": 7, "magnetic_order": "none"}, "notes_on_the_results": {"notes": ["Every transition is moved up by 0.80 eV, which without the coupling would make the least direct gap 6.48 eV, as in HSE06. The coupling narrows r²SCAN's least direct gap by 0.67 eV, to 5.01 eV, which the shift makes 5.81 eV. It narrows r²SCAN's band gap by 0.30 eV, and the same change turns the 5.76 eV in HSE06 into 5.46 eV.", "Up to 13 eV, the mean ε₂, smoothed by 0.1 eV, has 6 peaks, of which the lowest in energy and the most prominent are 4.0 at 6.4 eV, 2.6 at 7.6 eV, 3.1 at 8.4 eV and 1.7 at 10.3 eV.", "Without the coupling, by the same functional and shift, absorption would reach 1 per μm at 6.48 eV, which is 0.72 eV above its band gap of 5.76 eV; the index at 589 nm would be 1.59; the Abbe number would be 41.3; a film's efficiency would be 0.0%."]}, "run_times": {"this_property": ["r²SCAN single point (8 atoms, 72 k-points): 3 s on 4 vCPUs (AMD EPYC).", "HSE06 single point with band energies (8 atoms, 75 k-points, bands at 5 k-points): 13 s on 16 vCPUs (AMD EPYC).", "r²SCAN+SOC single point with band energies (8 atoms, 72 k-points, with a search for the band edges over many further k-points): 8 s on 16 vCPUs (AMD EPYC).", "r²SCAN+SOC single point with independent-particle optics (8 atoms, 5×5×5 k-mesh, 30×30×30 k-mesh for the optics, 106 bands): 5.6 min on 16 vCPUs (AMD EPYC).", "r²SCAN single point with independent-particle optics (8 atoms, 5×5×5 k-mesh, 30×30×30 k-mesh for the optics, 53 bands): 73 s on 16 vCPUs (AMD EPYC).", "r²SCAN single point with independent-particle optics (8 atoms, 144 k-points, 72-point k-mesh for the optics, 53 bands, k·p interpolation between the k-points): 11 s on 4 vCPUs (AMD EPYC).", "Together these used 1.9 vCPU-hours."]}}